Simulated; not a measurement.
{"formula": "Ta2Co3Ni2", "space_group": "C2/m", "property": "plasma frequency and Fermi velocity", "method": {"name": "r²SCAN", "program": "The DFT code and BoltzTraP2 26.3.1", "known_error": "In our tests on 28 metals, its plasma frequencies missed the measured ones by 13% in the median and were mostly too high, most of all in the magnets Fe and FeSn, at 1.7 and 2.6 times the measured."}, "notes": ["BoltzTraP2 interpolated the bands from 694 irreducible k-points. The sums over the Fermi surface are at 300 K, without spin–orbit coupling. The plasma frequency is Drude's, unscreened. All electrons are taken to have one mean free path λ, which isn't calculated. Correlations that make electrons heavier are left out.", "These are the figures of the magnetic order that is given, and can change much with that order.", "The remaining notes are on the crystal's structure and ground state.", "r²SCAN puts the magnetic metals Cr, Fe and Co too low in energy beside many of their compounds, so one that has been made can seem unstable, most of all where that element is among its competing phases.", "r²SCAN can give a metal moments that are too large, or that the real one lacks, and can choose the wrong order."], "values": {"plasma_frequency_eV": 3.38, "rms_fermi_velocity_1e5_m_per_s": 2.97, "resistivity_times_mean_free_path_1e-16_ohm_m2": 14.6, "lowest_plasma_frequency_eV": 2.72, "highest_plasma_frequency_eV": 4.07, "resistivity_times_mean_free_path_along_best_axis_1e-16_ohm_m2": 10.7, "resistivity_times_mean_free_path_along_worst_axis_1e-16_ohm_m2": 20.7, "spin_polarisation_of_current_percent": 26}, "structure": {"cell": {"a": 8.221, "b": 3.582, "c": 6.001, "beta": 99.15}, "sites": [["Ta", "4i", 0.4155, 0, 0.2708], ["Co", "2a", 0, 0, 0], ["Co", "4i", 0.2959, 0, 0.8574], ["Ni", "4i", 0.1422, 0, 0.4318]], "relaxed_in": "r²SCAN", "starting_structure": "a calculated one from the Alexandria database"}, "ground_state": {"method": "r²SCAN", "program": "dft", "energy_above_hull_meV_per_atom": 75, "magnetic_order": "ferromagnetic"}, "notes_on_the_results": {"notes": ["The plasma frequency is 4.07 eV along b, 3.21 at 18° from the normal to the ab plane and 2.72 at 18° from a, with a root mean square of 3.38.", "The resistivity times λ is 10.7 × 10⁻¹⁶ Ω m² along b, 15.6 at 13° from [101] and 20.7 at 5° from [10−1], with a harmonic mean of 14.6.", "The mean plasma frequency is 2.68 eV for the majority spin and 2.05 eV for the minority spin, which add in squares. In these sums the two spins have 0.20 and 0.41 states per eV and atom, with root-mean-square velocities of 4.10 and 2.21 × 10⁵ m/s. With one relaxation time, the current's spin polarisation is 26%, in favour of the majority spin."]}, "run_times": {"this_property": ["r²SCAN single point with band energies, 4 runs (7 atoms, 1,152 k-points, spin-polarised): from 32 s (bands at 224 k-points) to 51 s (bands at 347 k-points) on 16 vCPUs (Intel Xeon), summing to 2.7 min.", "BoltzTraP2, band interpolation and Boltzmann transport, 2 runs (7 atoms, 10 bands): 7 s (224 irreducible k-points) and 8 s (694 irreducible k-points) on 4 vCPUs (AMD EPYC).", "Together these used 45 vCPU-minutes."]}}